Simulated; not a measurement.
{"formula": "Mg3Pd2In2", "space_group": "R-3m", "property": "electric field gradients and quadrupole couplings", "method": {"name": "r²SCAN", "program": "our DFT code", "known_error": "In our tests on 74 crystals, 83 quadrupole couplings of various elements lay typically 10% from the measured ones, and within 25% four times in five, though small ones can be far off."}, "notes": ["The gradients are for atoms at rest. Vzz is the tensor's principal value of largest size. A coupling is the size of eQVzz/h, for the isotope's tabulated quadrupole moment Q (Stone, IAEA, INDC(NDS)-0833, 2021). A site's number counts its element's sites in the structure's order.", "Spin–orbit coupling is left out, which can move the gradients at and beside In. In our tests it moved some heavy elements' by next to nothing, and Bi's in Bi₂Se₃ by over half.", "The gradient at Pd is what is left of large parts that cancel. In our repeats of gradients over 0.3 × 10²¹ V/m² that passed our other checks, our DFT code's and VASP's sizes differed by over a quarter at 3 of 36 sites of Pd and 12 of 55 of Pt."], "caution": "Some of these results are doubtful; see the notes after them.", "values": {"sites": {"Mg1": {"Vzz_1e21_V_per_m2": 0.28, "asymmetry": 0.0, "isotope": "25Mg", "quadrupole_coupling_size_MHz": 1.33, "highest_NQR_line_MHz": 0.398}, "Mg2": {"Vzz_1e21_V_per_m2": -0.88, "asymmetry": 0.0, "isotope": "25Mg", "quadrupole_coupling_size_MHz": 4.24, "highest_NQR_line_MHz": 1.27}, "Pd": {"Vzz_1e21_V_per_m2": 3.82, "asymmetry": 0.0, "isotope": "105Pd", "quadrupole_coupling_size_MHz": 61.0, "highest_NQR_line_MHz": 18.3}, "In": {"Vzz_1e21_V_per_m2": 14.6, "asymmetry": 0.0, "Vzz_axis": "along c (towards a neighbouring Pd)", "isotope": "115In", "quadrupole_coupling_size_MHz": 273, "highest_NQR_line_MHz": 45.5}}}, "structure": {"cell": {"a": 4.658, "c": 21.425}, "sites": [["Mg", "3a", 0, 0, 0], ["Mg", "6c", 0, 0, 0.1361], ["Pd", "6c", 0, 0, 0.2623], ["In", "6c", 0, 0, 0.4013]], "relaxed_in": "r²SCAN", "starting_structure": "a calculated one from the Alexandria database"}, "ground_state": {"method": "r²SCAN", "program": "our DFT code", "energy_above_hull_meV_per_atom": 0, "magnetic_order": "none"}, "notes_on_the_results": {"notes": ["By Löwdin's projections, In's p orbital along the axis of Vzz holds 0.87 electrons, and the two across it 1.04 each on average. These counts move charge from anions to cations, so they compare only between sites with like neighbours, and to about 0.03 electron. In our tests an imbalance of under 0.2 electron followed the gradient poorly.", "At Mg1, Mg2 and Pd, a coarser mesh of k-points may change the gradient by up to a quarter, or by 0.04 × 10²¹ V/m² where it is small."]}, "run_times": {"this_property": ["Our DFT code, r²SCAN single point with electric field gradients (7 atoms, 2,916 k-points): 10 s on 16 vCPUs (AMD EPYC).", "Our DFT code, r²SCAN single point with electric field gradients (7 atoms, 1,372 k-points): 16 s on 4 vCPUs (AMD EPYC).", "Our DFT code, r²SCAN single point (7 atoms, 864 k-points): 20 s on 4 vCPUs (AMD EPYC).", "Together these used 5.1 vCPU-minutes."]}}